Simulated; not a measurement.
{"formula": "Ag3Ga2Al2", "space_group": "C2/m", "property": "optical response and colour of a metal", "method": {"name": "r²SCAN", "program": "dft", "known_error": "In our tests on 21 metals, its reflectance near 633 nm missed the measured one by 4 percentage points in the median, but by 19 to 28 in copper, TiN and AuAl₂, and in an earlier test by 38 in VN."}, "notes": ["The spectrum is that of independent particles, without local fields or spin–orbit coupling. The free electrons' damping isn't calculated, but taken as 0.1 eV. The transitions between bands are smeared by 0.1 eV, and their lifetimes, which would smooth peaks and dips, are left out.", "A reflectance is a flat surface's at normal incidence, and the colour is that of its mirror reflection in daylight. They and ε are means over polarisations. The film is free-standing and has that mean ε, and the sunlight is AM1.5G. The sphere is far smaller than the wavelength, and a value for a range is a mean over photon energy.", "r²SCAN puts the filled d bands of Ag too high, so any transitions from them begin too low, in a true metal by some tenths of an eV.", "The lowest plasmon is taken as the first energy at which ε₁ rises through zero with an ε₂ under 2, or under 5 if that zero is sharp. The strongest peak of energy loss can lie far higher. Over 8 eV ε₁ often grazes zero, so the plasmon can be many eV wide, and another zero could have counted. Its energy hasn't been tested against measurement."], "structure": {"cell": {"a": 12.139, "b": 4.402, "c": 5.131, "beta": 114.2}, "sites": [["Ag", "2a", 0, 0, 0], ["Ag", "4i", 0.2585, 0, 0.3365], ["Ga", "4i", 0.1147, 0, 0.6519], ["Al", "4i", 0.3749, 0, 0.9863]], "relaxed_in": "r²SCAN", "starting_structure": "a calculated one from the Alexandria database"}, "values": {"unscreened_plasma_energy_of_free_electrons_eV": 6.01, "least_unscreened_plasma_energy_over_polarisations_eV": 5.46, "polarisation_of_plasmon_and_onset": "in the direction in which the crystal conducts best", "lowest_plasmon_eV": 13.26, "interband_onset_eV": null, "reflectance_percent": {"450 nm": 70, "550 nm": 66, "633 nm": 64, "650 nm": 64}, "permittivity_at_633_nm": {"ε1": -6.4, "ε2": 29}, "interband_ε2": {"0.5 eV": 63, "0.75 eV": 52, "1 eV": 33, "1.25 eV": 30, "1.5 eV": 29, "2 eV": 29, "3 eV": 14, "5 eV": 3.5}, "plasmonic_quality_−ε1/ε2_at_633_nm": 0.22, "colour_CIELAB": {"L*": 85, "a*": -1, "b*": -4, "C*": 4}, "sunlight_absorbed_by_an_opaque_piece_percent": 31, "daylight_through_a_10_nm_film_percent": 14, "width_of_hyperbolic_range_eV": 0.0, "absorption_of_a_small_sphere_in_water_um2_per_um3": {"400 to 700 nm": 10, "700 to 1350 nm": 4.2}, "mean_interband_ε2_from_800_to_2500_nm": 39}, "ground_state": {"method": "r²SCAN", "program": "dft", "energy_above_hull_meV_per_atom": 75, "magnetic_order": "none"}, "notes_on_the_results": {"notes": ["The free electrons' plasma energy is 6.01 eV (6.8 along b, 5.7 at 28° from a and 5.5 at 52° from c). The plasmon is given for light polarised in the direction in which the crystal conducts best. With the transitions between bands, the lowest plasmon lies at 13.26 eV, where that polarisation's ε₁ rises through zero and ε₂, with the free electrons' part, is 0.94.", "For light polarised in the direction in which the crystal conducts best, the ε₂ of the transitions between bands is already over 1 at 0.3 eV, the lowest energy that is looked at, so no onset is given. A clear window, in which it stays under 1 just above the plasmon, is looked for only where the plasmon lies under 5 eV.", "At 633 nm, depending on the polarisation, the reflectance runs from 59 to 66%, a contrast of 7 points.", "The absorption of a small sphere of it in water has no strong, clear peak between 0.5 and 5 eV, but rises to 142 μm² per μm³ by 5 eV. The sphere's plasmon needs ε₁ near −3.5 and a small ε₂.", "From 1.51 eV to 1.82 eV, ε₁ is negative for one polarisation and positive for another, and that is the widest of several such stretches. But to count as hyperbolic it has to be larger in size than ε₂ in both, and no such range is 0.05 eV wide. Within that stretch it comes nearest at 1.64 eV, where ε is −8.4 + 32i along b and 2.2 + 29i along a."]}, "run_times": {"this_property": ["r²SCAN single point with independent-particle optics (7 atoms, 480 k-points, 240-point k-mesh for the optics, 84 bands, k·p interpolation between the k-points): 75 s on 4 vCPUs (AMD EPYC)."]}}